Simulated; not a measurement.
{"formula": "Y2SiI2", "space_group": "P-3m1", "property": "relaxed structure and formation energy", "method": {"name": "r²SCAN+rVV10", "program": "our DFT code", "known_error": "On layered crystals in our tests, it missed measured formation enthalpies by 0.08 eV per atom and volumes by 1.9% on average. Its competing phases and elements may have used any of our builds. Put on one zero, their energies agreed within 0.13 meV per atom in nine of ten, but about one magnetic run in fifty ended in another state."}, "notes": ["The values with spin–orbit coupling rest on a further run, with no atom moved. All the others leave it out. In our tests on six compounds, our DFT code and VASP differed by 0.01 eV per atom on average in the coupling's effect on the formation energy.", "The hull is built from a list of measured and predicted phases of these elements, in the same method. Most of those were relaxed by a learned potential and then loosely by DFT, which in a few left the potential's cell as it was.", "In our tests the cohesive energies of 22 transition metals missed by 0.4 eV per atom on average, and a compound carries its elements' errors in proportion."], "caution": "Some of these results are doubtful; see the notes after them.", "values": {"formation_energy_eV_per_atom": -1.349, "energy_above_hull_meV_per_atom": 0, "cohesive_energy_eV_per_atom": 4.63, "band_gap_eV": 0.21, "gap_is_direct": false, "least_direct_gap_eV": 0.63, "density_g_per_cm3": 4.71, "volume_Å3_per_atom": 32.44, "magnetic_order": "none", "formation_energy_with_spin_orbit_eV_per_atom": -1.339, "band_gap_with_spin_orbit_eV": 0.13, "least_direct_gap_with_spin_orbit_eV": 0.62, "dimensions_of_bonding": 2, "is_polar": false, "nearest_neighbours_Å": {"Y–Si": 2.88, "Y–I": 3.15}, "neighbours": {"Y": "3 Si at 2.88 Å and 3 I at 3.15 Å", "Si": "6 Y at 2.88 Å [octahedron, angles 86 to 94°]", "I": "3 Y at 3.15 Å"}, "shortest_distances_of_other_pairs_Å": {"Y–Y": 3.94}, "lowest_mixture_of_other_formulas": [{"formula": "Y4SiI6", "space_group": "Pbam", "share_of_atoms": 0.733, "formation_energy_eV_per_atom": -1.458, "structure_is_by_analogy": true}, {"formula": "YSi", "space_group": "Cmcm", "share_of_atoms": 0.267, "formation_energy_eV_per_atom": -0.925, "structure_is_from": "the Materials Project"}], "energy_above_that_mixture_meV_per_atom": -33}, "structure": {"cell": {"a": 4.203, "c": 10.602}, "sites": [["Y", "2d", "1/3", "2/3", 0.1464], ["Si", "1a", 0, 0, 0], ["I", "2d", "1/3", "2/3", 0.6644]], "relaxed_in": "r²SCAN+rVV10", "before_relaxation": {"source": "a calculated one from the Alexandria database", "space_group": "P-3m1", "cell": {"a": 4.22, "c": 11.376}, "sites": [["Y", "2d", "1/3", "2/3", 0.1367], ["Si", "1a", 0, 0, 0], ["I", "2d", "1/3", "2/3", 0.686]]}}, "notes_on_the_results": {"notes": ["DFT reaches this structure both by itself and after a learned potential has taken the relaxation's first steps. No distortion of lower symmetry was looked for, except any that an order of spins or orbitals brings, so the crystal may be unstable against one.", "With a gap as narrow as this crystal's, r²SCAN+rVV10 can put the wrong valley lowest, as it does in Ge.", "Through its 3 I, Y shares corners with 6 Y (Y–I–Y 84°). That count leaves out Si.", "The strongest bonds, judged by their lengths, form layers, and the shortest contact between those is I–I at 4.25 Å.", "The formation energy is relative to hcp Y (ferromagnetic in r²SCAN+rVV10, unlike the real metal; the moments lower that metal by about 40 meV per Y atom), diamond Si and solid I₂.", "Another structure of this formula, one built by analogy with a form of Y₂GeI₂, in space group R-3m, lies 1 meV per atom below the crystal, which counts as a tie, and has nearly the same volume.", "No moments survive from a start with parallel spins.", "The band gap is indirect, from Γ to M. The least direct gap lies at M.", "In r²SCAN+rVV10, a gap as narrow as this crystal's is often half the real one, or less."]}, "run_times": {"relaxation_and_ground_state": ["The learned potential PET-MAD, first guess at the structure, which DFT may not use (5 atoms): 6 s on 4 vCPUs (AMD EPYC).", "Our DFT code, r²SCAN+rVV10 single point, 7 runs (5 atoms): from 5 s (72 k-points) to 10 s (72 k-points, spin-polarised) on 4 vCPUs, summing to 56 s.", "Our DFT code, r²SCAN+rVV10 relaxation, 4 runs (5 atoms): from 9 s (72 k-points, 4 steps) to 16 s (144 k-points, 7 steps) on 4 vCPUs (Intel Xeon), summing to 48 s.", "Our DFT code, r²SCAN+rVV10 single point with band energies, 3 runs (5 atoms, 144 k-points): from 5 s (bands at 15 k-points) to 20 s (bands at 123 k-points) on 4 vCPUs, summing to 34 s.", "Our DFT code, r²SCAN+rVV10+SOC single point with band energies (5 atoms, 72 k-points, bands at 10 k-points): 9 s on 4 vCPUs (AMD EPYC).", "Together these used 10 vCPU-minutes."]}}